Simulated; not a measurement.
{"formula": "C8H6O4", "space_group": "P2_1/c", "property": "effective masses", "method": {"name": "r²SCAN+rVV10 without spin–orbit coupling or phonons, as the bare bands' conductivity masses, averaged over each edge's carriers at 300 K", "program": "The DFT code and BoltzTraP2 26.3.1", "known_error": "We have no test on crystals of molecules, whose masses depend strongly on the functional, and whose real carriers often hop as small polarons."}, "notes": ["A carrier's mass is the harmonic mean over directions.", "The distance to the next band is the least at one k-point, among the states within 0.1 eV of the edge.", "Coordinates of k are in the reciprocal axes of the conventional cell.", "The remaining notes are on the crystal's structure and ground state.", "In a crystal of molecules, the gap in r²SCAN+rVV10 was typically 35 to 45% narrower than by G₀W₀ in our tests."], "values": {"electron_mass_mₑ": 2.5, "electron_masses_by_direction_mₑ": {"at 2° from c": 1.8, "at 2° from the normal to the bc plane": 2.9, "along b": 3.1}, "electron_density_of_states_mass_mₑ": 3.7, "effective_density_of_conduction_states_at_300_K_per_cm3": 1.8e+20, "conduction_bottom_at": "near k = (0, 0.31, 0)", "distance_to_the_next_conduction_band_eV": 0.0, "hole_mass_mₑ": 2.5, "hole_masses_by_direction_mₑ": {"along b": 1.2, "at 12° from the normal to the bc plane": 3.7, "at 12° from c": 16}, "hole_density_of_states_mass_mₑ": 3.3, "effective_density_of_valence_states_at_300_K_per_cm3": 1.5e+20, "valence_top_at": "zone-boundary point k = (0.5, 0, 0)", "distance_to_the_next_valence_band_eV": 0.0}, "structure": {"cell": {"a": 6.504, "b": 5.145, "c": 11.285, "beta": 120.21}, "sites": [["C", "4e", 0.0255, 0.0255, 0.3795], ["C", "4e", 0.1193, 0.6855, 0.0948], ["C", "4e", 0.1437, 0.6615, 0.98], ["C", "4e", 0.3909, 0.5308, 0.6128], ["H", "4e", 0.0449, 0.0441, 0.2901], ["H", "4e", 0.3979, 0.1796, 0.1068], ["H", "4e", 0.4318, 0.1165, 0.8245], ["O", "4e", 0.2445, 0.6012, 0.6695], ["O", "4e", 0.2819, 0.6395, 0.4778]], "relaxed_in": "r²SCAN+rVV10", "starting_structure": "a measured one from the Crystallography Open Database"}, "ground_state": {"method": "r²SCAN+rVV10", "program": "dft", "energy_above_hull_meV_per_atom": 347, "magnetic_order": "none"}, "run_times": {"this_property": ["r²SCAN+rVV10 single point with band energies, 7 runs (36 atoms, 32 k-points): from 5 s (bands at 1 k-point) to 24 s (bands at 320 k-points) on 16 vCPUs (AMD EPYC), summing to 1.7 min.", "BoltzTraP2, band interpolation and Boltzmann transport (36 atoms, 4 bands, 627 irreducible k-points): 25 s on 4 vCPUs (AMD EPYC).", "Together these used 28 vCPU-minutes."]}}